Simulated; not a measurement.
{"formula": "C30H22Cl2CuN2O12", "space_group": "P-1", "property": "Bader charges", "method": {"name": "r²SCAN+rVV10, with Bader's analysis of the density", "program": "our DFT code", "known_error": "In our tests on over 100 crystals, our DFT code's and VASP's mean charges of an element differed by 0.01 e in the median, and by about 0.3 e at most, in perchlorates, where our DFT code's match a calculation with all the electrons."}, "notes": ["Sites are numbered by element in the order of the structure's list, and are given only where an element's atoms differ by 0.05 e or more.", "A Bader charge is not an oxidation state: in a salt it's usually smaller, and in an alloy it also counts how the atoms share the space.", "Our own script averages the atoms' charges, and gives any maximum of the density on a bond between two like atoms of a non-metal or metalloid to those atoms.", "The remaining notes are on the crystal's structure and ground state.", "Without a U, the gap in r²SCAN+rVV10 of a compound with moments on an open d shell can be several times too narrow.", "r²SCAN+rVV10 can choose the wrong magnetic order, or give one to a crystal that really has none."], "caution": "The crystal's structure or ground state is in some doubt; see the notes after the results.", "structure": {"cell": {"a": 5.407, "b": 11.323, "c": 11.721, "alpha": 103.43, "beta": 101.2, "gamma": 96.87}, "sites": [["N", "2i", 0.2514, 0.1554, 0.0728], ["H", "2i", 0.0804, 0.2308, 0.7001], ["H", "2i", 0.1053, 0.6232, 0.563], ["H", "2i", 0.2096, 0.5725, 0.2109], ["H", "2i", 0.1696, 0.2145, 0.0287], ["H", "2i", 0.1965, 0.4962, 0.9432], ["H", "2i", 0.2524, 0.5109, 0.4035], ["H", "2i", 0.2892, 0.9118, 0.4432], ["H", "2i", 0.2947, 0.9727, 0.663], ["H", "2i", 0.4254, 0.149, 0.0515], ["H", "2i", 0.4336, 0.3263, 0.6264], ["H", "2i", 0.4491, 0.3701, 0.0881], ["Cu", "1a", 0, 0, 0], ["C", "2i", 0.0531, 0.5139, 0.2267], ["C", "2i", 0.0607, 0.1461, 0.359], ["C", "2i", 0.0765, 0.4793, 0.3342], ["C", "2i", 0.0692, 0.1159, 0.2341], ["C", "2i", 0.0735, 0.2089, 0.6043], ["C", "2i", 0.1243, 0.596, 0.6465], ["C", "2i", 0.1351, 0.8729, 0.4774], ["C", "2i", 0.14, 0.9062, 0.5987], ["C", "2i", 0.1746, 0.5255, 0.8608], ["C", "2i", 0.2611, 0.2323, 0.441], ["C", "2i", 0.2627, 0.1881, 0.1996], ["C", "2i", 0.2729, 0.262, 0.5642], ["C", "2i", 0.351, 0.64, 0.7362], ["C", "2i", 0.3753, 0.6022, 0.8429], ["C", "2i", 0.4434, 0.2772, 0.2845], ["O", "2i", 0.0475, 0.728, 0.093], ["O", "2i", 0.0883, 0.9705, 0.8435], ["O", "2i", 0.3279, 0.8743, 0.0428], ["O", "2i", 0.3427, 0.8817, 0.2477], ["O", "2i", 0.4483, 0.2939, 0.4029], ["O", "2i", 0.4912, 0.7196, 0.1267], ["Cl", "2i", 0.3043, 0.8002, 0.129]], "relaxed_in": "r²SCAN+rVV10", "starting_structure": "a measured one from the Crystallography Open Database"}, "values": {"mean_charges_e": {"N": -1.18, "H": 0.16, "Cu": 1.19, "C": 0.14, "O": -1.09, "Cl": 3.3}, "charges_of_unlike_sites_e": {"H1": 0.12, "H2": 0.08, "H3": 0.08, "H4": 0.47, "H5": 0.08, "H6": 0.05, "H7": 0.09, "H8": 0.13, "H9": 0.49, "H10": 0.08, "H11": 0.07, "C1": -0.03, "C2": 0.01, "C3": -0.04, "C4": 0.88, "C5": -0.01, "C6": -0.04, "C7": -0.01, "C8": -0.02, "C9": 0.0, "C10": 0.44, "C11": 0.4, "C12": 0.01, "C13": -0.01, "C14": -0.03, "C15": 0.53, "O1": -1.04, "O2": -1.16, "O3": -1.04, "O4": -1.07, "O5": -1.18, "O6": -1.05}, "mean_basin_volumes_Å3": {"N": 12.2, "H": 5.7, "Cu": 9.7, "C": 10.4, "O": 16.0, "Cl": 5.4}}, "ground_state": {"method": "r²SCAN+rVV10", "program": "our DFT code", "energy_above_hull_meV_per_atom": 462, "magnetic_order": "ferromagnetic", "kind_of_order_is_decided_in_this_method": false}, "notes_on_the_results": {"notes": ["The remaining notes are on the crystal's structure and ground state.", "The magnetic order is undecided, since the lowest states are too close to rank with confidence."]}, "run_times": {"this_property": ["Our DFT code, r²SCAN+rVV10 single point with Bader charges (69 atoms, 72 k-points, spin-polarised): 2.9 min on 16 vCPUs (Intel Xeon)."]}}